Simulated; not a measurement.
{"material": "amorphous In₆₄Sn₃₆ oxide", "family": "amorphous oxide semiconductors", "design": {"base": "Sn", "second": "In", "second_percent": 64, "third": null, "third_percent": 0, "fourth": null, "fourth_percent": 0}, "nominal_atomic_percent": {"In": 23.88, "O": 62.69, "Sn": 13.43}, "method": "One cell of this glass, which learned potentials quenched from the melt and DFT then relaxed. One cell's values scatter about the glass's. Springs kept the hot anions from pairing. So fast a quench leaves more disorder than a real glass has, and the composition may really crystallise or unmix. VASP then calculated the cells in r²SCAN+rVV10 at one k-point, without spin. A cell counts as relaxed if no force is over 0.15 eV/Å. A learned potential proposes how the ions follow a strain or a field, and directions in which it slides are pinned. That can leave one cell's modulus a fifth too high. The moduli are Voigt's averages, an upper bound. Neighbours are counted within 1.32 times the cation's usual distance to its three nearest anions, and their means are over the cations. The mean bond length averages each kind of bond's median. The formation energy is from the elements' crystals and molecules, whose runs had their own cutoff and k-meshes, with no correction. The electrons' responses are plain r²SCAN's. ε∞ is from our DFT code, by perturbation theory on a 3×3×3 mesh, with the cells as VASP had relaxed them. The ions' part of κ is VASP's, with Born charges from a finite field at one k-point. The spectrum is VASP's, of independent electrons on a 3×3×3 mesh, with the empty bands raised by HSE06's shift. Tauc's line is fitted where α is 30,000 to 200,000 per cm, and no gap is given where it ends well below the cells' lowest transitions. The index is at 633 nm, from our DFT code's ε∞, with that spectrum's dispersion.", "check_against_measurements": {"summary": "Against measurements on dense films and bulk glasses of oxides and oxynitrides, this method's mean error, and its root-mean-square error in a change, were: density 1% low and 5% (45 cases); Young's modulus 18% low and 21% (29 cases); index 1% high and 3% (34 cases); dielectric constant κ 3% low and 37% (76 cases); Tauc gap 13% low and 23% (31 cases, and 1 with no value). Over amorphous materials of all sorts, they were 1% high and 2% for 50 bond lengths, and 1% high and 13% for 53 coordination numbers. No formation energy or thermal conductivity was compared. Those cases had ε∞ from VASP's finite field at one k-point, so the index and κ with our DFT code's ε∞ haven't been compared with measurements.", "properties": {"density": {"bar": "met", "least_change_taken_as_resolved": "12%"}, "Young's modulus": {"bar": "missed, with an error in a change of 21% (23% among films), against a bar of 11% and 64% for predicting no change", "least_change_taken_as_resolved": "26%"}, "refractive index": {"bar": "missed, with an error in a change of 4.1% among films, against a bar of 3.5% and 19% for predicting no change", "least_change_taken_as_resolved": "7%"}, "dielectric constant κ": {"bar": "missed, with an error in a change of 37% (45% among films), against a bar of 15% and 90% for predicting no change", "least_change_taken_as_resolved": "57%"}, "mean bond length": {"bar": "missed, with an error in a change of 2.7% among films, against a bar of 2% and 22% for predicting no change", "least_change_taken_as_resolved": "4%"}, "mean coordination number": {"bar": "missed, with an error in a change of 13% (15% among films), against a bar of 10% and 69% for predicting no change", "least_change_taken_as_resolved": "17%"}}}, "atoms_in_the_cell": {"In": 24, "O": 64, "Sn": 14}, "density_g_per_cm3": 6.903, "youngs_modulus_gpa": 129.512, "mean_coordination": 5.737, "mean_bond_length_angstrom": 2.125, "formation_energy_ev_per_atom": -1.789, "static_dielectric_constant": 15.916, "refractive_index": 2.187, "bulk_modulus_gpa": 128.614, "shear_modulus_gpa": 48.61, "electronic_dielectric_constant": 4.493, "hse06_gap_between_levels_at_gamma_ev": 2.257, "failures": [], "structure_from_the_learned_potential": {"cubic_cell_side_angstrom": 10.95, "positions_angstrom": {"In": [[0.914, 0.486, 2.467], [7.528, 8.541, 10.346], [10.713, 8.832, 8.353], [10.917, 10.228, 5.484], [0.208, 6.488, 4.104], [9.218, 5.556, 9.602], [6.823, 3.389, 2.931], [10.118, 0.249, 10.444], [4.937, 4.357, 10.443], [1.349, 5.723, 9.508], [6.677, 1.231, 10.716], [1.857, 2.84, 10.609], [9.669, 2.491, 8.454], [4.64, 1.064, 5.092], [5.758, 6.468, 2.174], [0.576, 8.407, 0.891], [2.403, 5.463, 1.677], [3.926, 3.885, 7.542], [9.36, 2.24, 4.554], [10.486, 5.167, 6.864], [1.802, 1.171, 7.469], [8.762, 9.825, 2.71], [3.984, 5.459, 4.591], [2.728, 10.729, 10.673]], "O": [[6.513, 5.357, 6.603], [10.634, 6.715, 8.473], [4.791, 0.389, 0.849], [3.058, 1.89, 3.839], [4.302, 10.044, 4.113], [5.673, 1.625, 3.272], [2.508, 7.186, 8.582], [4.574, 8.379, 6.793], [9.417, 9.669, 6.811], [3.383, 3.632, 1.006], [10.92, 2.061, 0.3], [5.028, 4.549, 3.047], [10.374, 10.304, 1.431], [6.209, 10.547, 6.172], [7.594, 5.499, 2.989], [9.481, 0.18, 4.169], [6.809, 9.407, 3.36], [4.451, 8.189, 2.284], [3.775, 5.708, 6.573], [10.666, 3.608, 5.465], [1.196, 9.886, 3.848], [2.696, 1.403, 9.365], [1.5, 7.251, 2.598], [3.614, 0.318, 6.809], [5.449, 8.706, 10.891], [0.317, 2.409, 3.089], [7.707, 3.634, 5.008], [6.542, 9.026, 8.36], [0.059, 4.159, 8.776], [8.605, 4.208, 7.888], [10.907, 0.881, 8.458], [0.869, 4.578, 0.49], [0.789, 1.165, 5.613], [0.74, 9.686, 10.072], [2.147, 4.723, 3.761], [8.85, 4.691, 0.496], [5.715, 6.847, 4.291], [3.127, 7.513, 4.708], [10.341, 5.178, 2.686], [7.223, 7.827, 6.021], [9.697, 7.905, 2.995], [6.23, 0.533, 8.756], [5.926, 2.911, 0.81], [3.596, 9.476, 9.282], [7.362, 7.424, 1.2], [2.985, 4.304, 9.402], [8.245, 1.623, 6.96], [4.4, 6.031, 0.655], [7.781, 6.877, 9.065], [8.682, 2.581, 2.514], [9.929, 7.262, 0.152], [5.722, 3.51, 8.681], [1.233, 9.08, 6.816], [5.089, 6.339, 9.106], [1.08, 6.271, 5.974], [8.909, 9.8, 9.339], [9.438, 6.246, 5.397], [7.432, 10.362, 0.897], [2.12, 7.04, 0.088], [5.203, 2.832, 6.117], [2.299, 3.073, 6.591], [2.372, 1.3, 1.209], [2.244, 9.651, 1.468], [8.555, 1.647, 10.018]], "Sn": [[7.835, 10.614, 7.616], [10.224, 3.497, 1.528], [2.583, 7.475, 6.644], [3.9, 7.578, 10.143], [5.642, 9.714, 1.709], [1.513, 2.952, 4.72], [5.725, 8.83, 5.016], [6.3, 7.066, 7.706], [4.863, 10.191, 7.904], [9.015, 6.415, 1.755], [4.125, 2.084, 2.034], [6.953, 3.337, 6.972], [7.551, 5.983, 4.982], [2.789, 8.821, 3.259]]}}, "structure_relaxed_by_dft": {"cubic_cell_side_angstrom": 10.939, "positions_angstrom": {"In": [[0.892, 0.495, 2.492], [7.537, 8.535, 10.33], [10.721, 8.821, 8.346], [10.907, 10.205, 5.47], [0.205, 6.512, 4.1], [9.198, 5.529, 9.596], [6.806, 3.387, 2.906], [10.102, 0.246, 10.435], [4.928, 4.359, 10.441], [1.341, 5.726, 9.507], [6.672, 1.264, 10.673], [1.83, 2.838, 10.584], [9.684, 2.481, 8.392], [4.641, 1.057, 5.085], [5.748, 6.472, 2.177], [0.582, 8.402, 0.896], [2.402, 5.443, 1.693], [3.916, 3.875, 7.549], [9.326, 2.236, 4.57], [10.481, 5.169, 6.859], [1.811, 1.139, 7.454], [8.753, 9.821, 2.705], [3.978, 5.435, 4.61], [2.71, 10.72, 10.653]], "O": [[6.498, 5.348, 6.612], [10.606, 6.706, 8.468], [4.785, 0.408, 0.841], [3.049, 1.885, 3.838], [4.28, 10.029, 4.145], [5.664, 1.618, 3.262], [2.49, 7.192, 8.578], [4.58, 8.37, 6.788], [9.412, 9.642, 6.785], [3.377, 3.615, 0.995], [10.885, 2.056, 0.304], [5.002, 4.543, 3.043], [10.366, 10.29, 1.431], [6.223, 10.539, 6.152], [7.577, 5.493, 2.976], [9.479, 0.186, 4.157], [6.802, 9.427, 3.352], [4.468, 8.202, 2.285], [3.758, 5.702, 6.587], [10.645, 3.556, 5.528], [1.173, 9.84, 3.826], [2.704, 1.412, 9.347], [1.511, 7.238, 2.597], [3.624, 0.32, 6.804], [5.452, 8.696, 10.87], [0.31, 2.426, 3.098], [7.677, 3.65, 5.002], [6.556, 9.022, 8.352], [0.068, 4.142, 8.78], [8.594, 4.204, 7.874], [10.907, 0.857, 8.433], [0.859, 4.574, 0.506], [0.829, 1.131, 5.581], [0.749, 9.68, 10.064], [2.132, 4.709, 3.775], [8.832, 4.683, 0.506], [5.707, 6.842, 4.293], [3.126, 7.492, 4.7], [10.33, 5.182, 2.697], [7.235, 7.811, 6.012], [9.68, 7.902, 3.006], [6.233, 0.547, 8.724], [5.948, 2.935, 0.803], [3.602, 9.474, 9.268], [7.358, 7.444, 1.21], [2.978, 4.31, 9.401], [8.247, 1.619, 6.905], [4.394, 6.032, 0.662], [7.758, 6.85, 9.075], [8.671, 2.579, 2.526], [9.919, 7.257, 0.153], [5.724, 3.484, 8.688], [1.258, 9.105, 6.82], [5.077, 6.341, 9.096], [1.061, 6.309, 5.976], [8.917, 9.784, 9.319], [9.424, 6.205, 5.377], [7.441, 10.379, 0.873], [2.114, 7.035, 0.094], [5.187, 2.83, 6.108], [2.29, 3.061, 6.6], [2.34, 1.293, 1.211], [2.27, 9.628, 1.458], [8.55, 1.631, 9.937]], "Sn": [[7.844, 10.603, 7.597], [10.215, 3.498, 1.544], [2.589, 7.485, 6.64], [3.89, 7.578, 10.137], [5.653, 9.722, 1.68], [1.506, 2.944, 4.734], [5.735, 8.825, 5.006], [6.296, 7.063, 7.701], [4.872, 10.181, 7.894], [9.002, 6.412, 1.758], [4.098, 2.074, 2.039], [6.937, 3.328, 6.97], [7.533, 5.952, 4.981], [2.797, 8.811, 3.257]]}}, "run_times": ["melt and quench on the learned potential PET-MAD-S 1.6 (99 atoms): 5,874 s on 4 vCPUs (Intel Xeon).", "melt and quench on the learned potential PET-MAD-S 1.6, 2 runs (99 atoms): 2,923 to 5,347 s each on 16 vCPUs (AMD EPYC).", "r²SCAN response to a field in our DFT code, 4 runs (99 to 102 atoms): 30 to 36 s each on one H100."]}